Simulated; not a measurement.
{"formula": "Ni5RhZn4", "space_group": "P4/mmm", "property": "magnetocrystalline anisotropy and orbital moments", "method": {"name": "r²SCAN with spin–orbit coupling, in the projected form, by second variation, summed by tetrahedra", "program": "dft", "known_error": "On 20 ferromagnetic metals in our tests, given their measured structures and orders, it had the measured easy direction for 16 and the anisotropy constant within a factor of two for 10, but another order can reverse its sign. r²SCAN has no unique form for spins that can tilt. On 60 random magnets with small cells, in the DFT code but with smearing, older PAW data and coarser k-meshes, the spin–orbit part in its multicollinear form, which we trust less, differed from the projected form's by a median of 21%, and had the other sign for 6. In the projected form, second variation came within 10% of self-consistent runs for 56 of the 58 of those that had both."}, "notes": ["The anisotropy is for 0 K, and includes the dipolar energy. We haven't tested the orbital moments against measurements.", "An element's sites are numbered as they come in the structure.", "The remaining notes are on the crystal's structure and ground state.", "r²SCAN can give a metal moments that are too large, or that the real one lacks, and can choose the wrong order."], "caution": "The crystal's structure or ground state is in some doubt; see the notes after the results.", "structure": {"cell": {"a": 2.656, "c": 16.643}, "sites": [["Ni", "1a", 0, 0, 0], ["Ni", "2g", 0, 0, 0.196], ["Ni", "2g", 0, 0, 0.3948], ["Rh", "1d", 0.5, 0.5, 0.5], ["Zn", "2h", 0.5, 0.5, 0.098], ["Zn", "2h", 0.5, 0.5, 0.2942]], "relaxed_in": "r²SCAN", "starting_structure": "a calculated one from the Alexandria database"}, "values": {"anisotropy_constant_MJ_per_m3": 0.93, "anisotropy_energy_meV_per_magnetic_atom": 0.23, "easy_axis": "c", "direction_is_clear_of_the_k_point_error": true, "spin_magnetisation_T": 0.2, "orbital_moments_μB": {"spins along c": {"Ni2": 0.003, "Ni3": 0.047, "Rh": 0.074}, "spins along a": {"Ni2": 0.003, "Ni3": 0.035, "Rh": 0.072}}}, "ground_state": {"method": "r²SCAN", "program": "dft", "energy_above_hull_meV_per_atom": 61, "magnetic_order": "ferromagnetic", "kind_of_order_is_decided_in_this_method": false}, "notes_on_the_results": {"notes": ["Spin–orbit coupling is added to the collinear state by second variation. In r²SCAN the spin moments within atomic spheres are Ni2 −0.05, Ni3 0.66, Rh 0.92 μB. The magnetic atoms are taken to be those of Ni3 and Rh.", "The easy axis is c. Spins at right angles to it, along a, cost 0.228 meV per magnetic atom more, so K = 0.93 MJ/m³, to within about 0.04 from the k-points and how they are summed.", "In meV per magnetic atom, the energy along a less that along c is made of +0.229 from spin–orbit coupling in second variation with smearing, +0.008 from removing the smearing and −0.009 from the dipolar fields between the atoms (without a sample's shape). Half the change in each element's spin–orbit energy is Ni +0.000, Rh +0.223, Zn +0.003. That splits what two elements cause together equally between them, and would add up to the first part if second order were exact.", "Orbital moments are means over a site's atoms, projected on orthogonalised (Löwdin) atomic orbitals, in second variation, and positive where parallel to the atom's spin.", "The anisotropy field 2|K|/M would be 11.9 T and the hardness 5.50, but no field, magnetic hardness or energy product is given as a value where μ₀M is under 0.2 T.", "The dipolar part is summed over the spin density of the run without spin–orbit coupling. It leaves out each atom's field on itself, taking an atom to be all the points that lie nearest to it.", "In its projected form, r²SCAN sees the spin density only along the direction that is being tested, so a tilt of the spins away from that direction has no exchange field.", "The finest k-mesh has 3,200 points. The directions' energies are summed on it by tetrahedra, which have no smearing but converge more slowly with the k-mesh. The density, the spin and orbital moments and the elements' shares have a Gaussian smearing of 0.1 eV. The PAW data and the cutoff, of 528 eV, are the defaults of the DFT code.", "The remaining notes are on the crystal's structure and ground state.", "The magnetic order is undecided, since the lowest states are too close to rank with confidence.", "The ground state leaves out spin–orbit coupling, which is strong on Rh, and can change or remove the moments, and with them the order and any gap."]}, "run_times": {"this_property": ["r²SCAN single point (10 atoms, 400 k-points, spin-polarised): 24 s on 4 vCPUs (Intel Xeon).", "NumPy and SciPy, dipolar sum over the spin density: 5 s on 4 vCPUs (Intel Xeon).", "r²SCAN single point with force-theorem magnetic anisotropy, continued from the converged state (10 atoms, 400 k-points, 3,200-point k-mesh for the non-self-consistent bands, spin-polarised): 3.2 min on 4 vCPUs (Intel Xeon).", "Together these used 15 vCPU-minutes."]}}